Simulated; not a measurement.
{"formula": "Sr2Bi2O2S3", "space_group": "C2/m", "property": "point defect", "of": {"defect": "Pb on Bi's site"}, "method": {"name": "HSE06 supercell at one k-point, with the atoms held where r²SCAN left them after a search in PBEsol, and corrected for its size", "program": "VASP 6.6.1, with our DFT code for the band gap and the permittivities, and pydefect 0.10.1 for the correction"}, "notes": ["Charges from +1 to −1 were calculated, in a supercell of 54 atoms whose images lie 10.0 Å apart. There, at one mean-value k-point, away from Γ, VASP relaxed nine defect structures with PBEsol, and then, with r²SCAN, the best at each charge that the defect held. A relaxation stops, often at its first step in the second functional, once it is predicted to gain under 4 meV more in the first or 8 meV in the second, and that gain is counted. One that runs out of steps may have up to 50 meV left. The size correction (after Kumagai and Oba) uses a static permittivity of 12 to 109 by axis.", "Spin–orbit coupling is left out, and could move a level in the 6p shell of Pb by half an eV or more, though hardly one in its 6s shell.", "Only the nearest neighbours are listed, so longer bonds may be left out.", "The remaining notes are on the crystal's structure and ground state.", "Without spin–orbit coupling, the gap in r²SCAN of a compound of Pb, Bi or Po can be far wider than the real one, as it is in PbTe and Bi₂Te₃.", "With spin–orbit coupling a gap in r²SCAN is usually too narrow, so it needn't be nearer the real one than the gap without."], "caution": "Some of these results are doubtful; see the notes after them.", "structure": {"cell": {"a": 13.143, "b": 3.981, "c": 9.514, "beta": 124.19}, "sites": [["Sr", "4i", 0.0981, 0, 0.3913], ["Bi", "4i", 0.3079, 0, 0.8642], ["O", "4i", 0.313, 0, 0.6509], ["S", "2a", 0, 0, 0], ["S", "4i", 0.3705, 0, 0.2865]], "relaxed_in": "r²SCAN", "starting_structure": "a calculated one, made by putting other elements into a structure from the Materials Project or the Crystallography Open Database and relaxing it with the learned potential PET-OMat"}, "values": {"host_band_gap_eV": 2.08, "stable_charges": [1, -1], "further_charges_may_be_stable": true, "transition_levels": [{"charges": "+1/-1", "above_valence_band_eV": 0.09, "below_conduction_band_eV": 1.99}]}, "ground_state": {"method": "r²SCAN", "program": "our DFT code", "energy_above_hull_meV_per_atom": 0, "magnetic_order": "none"}, "notes_on_the_results": {"notes": ["VASP then ran HSE06 on three of the defect's structures and on the perfect cell, with the atoms held. Those are the states that were stable in r²SCAN or might become so, and the hybrid hasn't tested any other charge. The valence-band top is the perfect cell's highest level, moved by r²SCAN's step from its k-point to the true top, and the gap of 2.1 eV is HSE06's by our DFT code. These values leave out spin–orbit coupling, which narrows the ground state's gap by 0.47 eV.", "As the Fermi level rises through the gap, the defect's charge goes from +1 to −1. (+1/−1) lies 0.09 eV above the valence-band top and 1.99 eV below the conduction-band bottom. It takes more than one electron at once, but there the charge 0 lies 0.09 eV higher by a hydrogen-like estimate, so near that a negative U isn't shown.", "Counting from the valence-band top, the study from r²SCAN's energies, in the same gap, has (+1/−1) at 0.10 eV.", "At a charge of −1, it has 1 O at 2.18 Å and 4 S at 2.92 to 2.99 Å, where Bi had 1 O at 2.07 Å and 4 S at 2.78 to 2.89 Å. At a charge of +1, it has 1 O at 2.12 Å and 5 S at 2.69 to 2.87 Å, where Bi had 1 O at 2.07 Å and 4 S at 2.78 to 2.89 Å.", "The level (+1/−1) lies so near the valence-band top that the charge +1 may not be stable."], "on_the_method": {"known_error": "Only two deep acceptors' levels were checked, which were 0.06 and 0.13 eV deeper than measured."}}, "run_times": {"this_property": ["Our DFT code, r²SCAN single point (9 atoms, 48 k-points): 7 s on 4 vCPUs (AMD EPYC).", "Our DFT code, HSE06 single point with band energies (9 atoms, 54 k-points, bands at 4 k-points): 1.7 min on 16 vCPUs (Intel Xeon).", "Our DFT code, r²SCAN single point with band energies (9 atoms, 108 k-points, bands at 4 k-points): 9 s on 4 vCPUs (Intel Xeon 6975P-C).", "Our DFT code, r²SCAN DFPT Γ-point phonons, permittivity and Born charges with their ground state (9 atoms, 81 k-points, further k-points of its own for the field's response): 54 s on 16 vCPUs (AMD EPYC).", "Our DFT code, r²SCAN DFPT Γ-point phonons with their ground state (9 atoms, 300 k-points): 41 s on 16 vCPUs (AMD EPYC).", "pydefect, finite-size charge corrections, 11 runs: 1 to 2 s each on 4 vCPUs, summing to 20 s.", "Its runs, timed or not, include those on the perfect crystal, and the semilocal search for the defect's structures."]}}